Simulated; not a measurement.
{"formula": "CrRu3P2", "space_group": "Pmc2_1", "property": "magnetic moments under pressure", "method": {"name": "r²SCAN, from cells of slightly less and more volume with the shape and atoms relaxed, at 0 K", "program": "dft", "known_error": "In our tests of r²SCAN on three strongly magnetic metals, the net moment's fall with pressure was within 12% of the measured one in two of them, but three times too small in YFe₂, and in 29 crystals whose d ln m/d ln V was 1 or more, another meta-GGA found no magnetic order in half, and typically differed by a factor of two in the rest."}, "notes": ["The remaining notes are on the crystal's structure and ground state.", "r²SCAN puts the magnetic metals Cr, Fe and Co too low in energy beside many of their compounds, so one that has been made can seem unstable, most of all where that element is among its competing phases.", "r²SCAN can give a metal moments that are too large, or that the real one lacks, and can choose the wrong order."], "caution": "Some of these results are doubtful; see the notes after them.", "structure": {"cell": {"a": 3.787, "b": 6.828, "c": 6.117}, "sites": [["Cr", "2a", 0, 0.0828, 0], ["Ru", "2a", 0, 0.3178, 0.3862], ["Ru", "2b", 0.5, 0.1855, 0.6808], ["Ru", "2b", 0.5, 0.4066, 0.0608], ["P", "2a", 0, 0.373, 0.7596], ["P", "2b", 0.5, 0.1338, 0.2955]], "relaxed_in": "r²SCAN", "starting_structure": "a calculated one from the Alexandria database"}, "values": {"log_moment_slope_with_log_volume": 1.3, "hydrostatic_bulk_modulus_GPa": 214}, "ground_state": {"method": "r²SCAN", "program": "dft", "energy_above_hull_meV_per_atom": 23, "magnetic_order": "antiferromagnetic"}, "notes_on_the_results": {"notes": ["With 2% less and more volume (steps of 0.02 in ln V), and the shape and atoms relaxed, in the same magnetic order, the pressure changes by +4.53 and −4.05 GPa, which is a bulk modulus of 214 GPa. Each 1% of volume changes a by 0.32%, b by 0.18% and c by 0.50%.", "The integral of the spin density's size, which is 0.70 μB per atom, changes by −2.60% when squeezed and by +2.59% when stretched, so d ln m/d ln V is 1.30.", "Its elastic constants didn't settle whether the structure is mechanically stable, and these results are for it with its symmetry kept."]}, "run_times": {"this_property": ["r²SCAN relaxation in a fixed cell, 6 runs (12 atoms, 540 k-points, spin-polarised): from 60 s (3 steps) to 2.7 min (7 steps) on 16 vCPUs (AMD EPYC), summing to 11 min."]}}